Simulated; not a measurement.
{"formula": "GdTaO4", "space_group": "P2/c", "property": "core-level shift in X-ray photoemission", "of": {"line": "Ta 4f", "reference": "tantalum, in space group 229"}, "method": {"name": "r²SCAN without spin–orbit coupling, with a core electron taken out of one atom in a supercell of 48 atoms, and the valence electrons relaxed (ΔSCF). Our own script subtracts the reference crystal's result", "program": "VASP 6.6.1, with our DFT code and pydefect 0.10.1 for a charged supercell's images", "known_error": "Our only tests on magnets were ten lines of Fe, Co, Ni, NiO, Co₃Sn₂S₂, CuBi₂O₄ and VN (to which r²SCAN gives moments), of which divalent Cu's lay 1.5 eV below the measured one, and the others from 0.7 below to 0.4 above, while in ionic oxides without moments most lines were about 1 eV too high."}, "notes": ["The hole leaves the supercell charged. The screening part includes a correction of +0.50 eV for its periodic images, with the electrons' permittivity of 4.7 to 5.2 that our DFT code gives in PBEsol.", "Counted from the valence band's top, as the known error's measurements of such crystals are too, a shift tells as much of that top as of the atom's charge. Counted from the Fermi level, as most spectra are, the line would lie higher by up to that top's real distance from the conduction band. The top is r²SCAN's, whose error differs between kinds of state, so a small shift between two crystals with unlike tops may be the functional's.", "The f states of Gd are treated as ordinary bands, without spin–orbit coupling or a correction for their correlation. If they lie at the valence band's top, the energy, which is counted from there, is less sure than usual.", "A positive shift is a higher binding energy than the reference's. The initial-state part is from the level's depth in the ground state, and the screening part is positive where the hole is screened less well than in the reference. Satellites, vibrations and surfaces are left out.", "The level's depth is from the crystal's own cell, and the screening part from two runs of the supercell with the same settings, with the hole and without. There the hole's atom is a species of its own, and the others may have softer PAW files.", "The reference was calculated at its measured structure.", "The remaining notes are on the crystal's structure and ground state.", "In a wide-gap oxide of Ti, V, Nb, Ta, Mo or W, the gap in r²SCAN is typically 0 to 15% below the measured edge of absorption, by our tests.", "r²SCAN can choose the wrong magnetic order, or give one to a crystal that really has none."], "structure": {"cell": {"a": 5.167, "b": 5.515, "c": 5.356, "beta": 96.67}, "sites": [["Gd", "2e", 0, 0.2342, 0.25], ["Ta", "2f", 0.5, 0.6913, 0.25], ["O", "4g", 0.2535, 0.0877, 0.604], ["O", "4g", 0.2713, 0.437, 0.9921]], "relaxed_in": "r²SCAN", "starting_structure": "a calculated one from the Materials Project"}, "values": {"binding_energy_from_the_valence_band_top_eV": 23.34, "binding_energy_shift_eV": 1.74, "initial_state_part_eV": -0.16, "screening_part_eV": 1.9, "counted_from": "the valence band's top", "reference_counted_from": "the Fermi level"}, "ground_state": {"method": "r²SCAN", "program": "our DFT code", "energy_above_hull_meV_per_atom": 0, "magnetic_order": "antiferromagnetic"}, "notes_on_the_results": {"notes": ["The spins were started in the crystal's antiferromagnetic order. The reference, tantalum, is calculated with no moments allowed, so any shift includes what the moments themselves do."]}, "run_times": {"this_property": ["Our DFT code, PBEsol DFPT permittivity and Born charges with their ground state (12 atoms, 60 k-points, 96-point k-mesh for the field's response in a reduced basis, 192-point k-mesh for the sum of the electric susceptibility, spin-polarised): 73 s on 16 vCPUs (AMD EPYC).", "pydefect, image-charge correction: 1 s on 4 vCPUs (Intel Xeon).", "Its runs, timed or not, include those on its reference."]}}